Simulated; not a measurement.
{"molecule": "RuBr2(CO)2", "what": "How dibromodicarbonylruthenium ionises, takes up an electron and breaks into ions, in the gas", "formula": "C2Br2O2Ru", "ligands": {"CO": "carbonyl"}, "about": "Each species is calculated as one molecule in vacuum, in its lowest form found. Molecules are chosen to fill series, and some have never been made.", "series": ["The ions of MBr2(CO)2, in the gas", "The ions of Ru(CO)2X2, in the gas", "The ions of RuBrₙ(CO)2, in the gas", "The ions of RuBr2(CO)ₙ, in the gas", "Ions by the loss of Br from MBr2(CO)2, in the gas", "Ions by the loss of X from Ru(CO)2X2, in the gas", "Ions by the loss of Br from RuBr2(CO)ₙ, in the gas", "Ions by the loss of CO from MBr2(CO)2, in the gas", "Ions by the loss of CO from Ru(CO)2X2, in the gas", "Ions by the loss of CO from RuBrₙ(CO)2, in the gas", "Ions by the loss of CO from RuBr2(CO)ₙ, in the gas"], "method": {"program": "PySCF 2.15.1, with density fitting. Our own code converges most of its orbitals, by direct minimisation, moves the atoms, and does some of its sums in a faster order.", "structures": "Relaxed in ωB97X-D3(BJ) and def2-TZVP (def2-SVP on C and H past 12 atoms), with core potentials beyond Kr, and with diffuse s and p functions for an anion. Differences of its forces gave the harmonic vibrations. Hirshfeld's charges and spins rest on spherical, spin-restricted Hartree–Fock atoms in their ground configurations, with fractional fillings.", "search": "A neutral's shapes, conformers and spins were searched with the learned potential OrbMol-v2, and then with DFT. Each ion was relaxed in its likely spins, first in def2-SVP, from the neutral's structure, from forms that the potential proposed and, with up to 8 atoms, from stretched and bent ones. It's the lowest form that any start reached, even if its bonds changed. Other isomers weren't searched for, and may lie lower.", "energies": "Differences of single points on those structures, with all electrons and scalar relativity (X2C), in x2c-TZVPPall with diffuse s, p and d functions (on H, x2c-TZVPall with a diffuse s). Each electronic state is the lowest found in ωB97X-D3(BJ), and the other methods start from it. Open shells are unrestricted, and so is a singlet where that was found to lower it. The main method is ωB97M-V, whose VV10 term is added after convergence, and B2GP-PLYP is a double hybrid. Each species has the spin that is lowest in ωB97M-V, unless all three other functionals put another lower. PBE0, and r²SCAN more so, tend to spread a hole or an extra electron too widely, which makes such ions too stable. An anion counts only if it holds its electron, in ωB97M-V and at its own structure, since the energy of one that doesn't depends on the basis.", "CCSD(T)": "On BHandHLYP's determinant of the same state, in x2c-QZVPPall with diffuse s to f functions (on H, x2c-TZVPPall with diffuse s and p). The empty orbitals are cut to the natural ones with fillings over about 10⁻⁴, and MP2 adds the rest. The valence is correlated, with the outer core of groups 1 to 12 and the filled d shell of groups 13 and 14. It isn't extrapolated to a complete basis.", "shared_terms": "Every method's value includes the same spin–orbit shift, from two-component X2C with Boettger's screening, in a split-valence basis, with 30% exact and 70% non-collinear Slater exchange, whose spin part is scaled where a transition metal's spin would otherwise change. In tests that scaling itself lowered a state by up to 0.14 eV (2% of an ionisation energy), and which states had it isn't recorded. The shift can also miss much of a degenerate level's lowering, which matters most in small radicals of heavy metals. Adiabatic values and thresholds are for 0 K, with the same unscaled zero-point energies. Vertical ones have none. An affinity is positive where the anion lies below the neutral.", "neutrals_whose_search_was_refined_in_PBE0-D3(BJ)_in_dft": ["CO"]}, "checks_against_measurements": ["On 24 measured vertical ionisation energies of transition metals' compounds (d⁰ and d¹⁰ halides and oxides, metallocenes and two carbonyls), ωB97M-V is off by a mean of 0.22 eV (2.3%), which passes the limit of 5% that was set beforehand, as do its trends. It had no case like this one, so this counts as unchecked.", "On 23 measured adiabatic ionisation energies of transition metals' compounds (small oxides, carbonyls, Cp compounds and three monofluorides), ωB97M-V is off by a mean of 0.22 eV (2.9%), which passes the limit of 5% that was set beforehand, as do its trends. It had no case like this one, so this counts as unchecked.", "On 36 measured adiabatic electron affinities of transition metals' compounds (mostly oxides and carbonyls, with only two halides), ωB97M-V is off by a mean of 0.20 eV (9.8%), which passes the limit of 12% that was set beforehand, as do its trends. It had no case like this one, so this counts as unchecked.", "On 14 measured vertical detachment energies (two thirds of them of metal halides' closed-shell anions), ωB97M-V is off by a mean of 0.13 eV (2.7%), but that is too few to judge. It gave no value for 1 more. Its mean signed error is -2.0%, and its largest is 0.22 eV. Its differences between related molecules are 17% off, and 5 of the 5 that are clearly not zero have the right sign. The other methods' mean errors are PBE0-D3(BJ) 11.1% on 14, r²SCAN-D4 15.0% on 14, B2GP-PLYP-D3(BJ) 5.4% on 14, CCSD(T) 1.2% on 14.", "On 16 measured thresholds of dissociative ionisation (of halomethanes, three hydrides and three carbonyls), ωB97M-V is off by a mean of 0.25 eV (2.1%), which passes the limit of 3% that was set beforehand, as do its trends. It had no case like this one, so this counts as unchecked.", "Vertical affinities and the other thresholds have no check of their own."], "check_of_the_search": "120 of these molecules, of up to 25 atoms, were drawn at random and calculated again from other starts, with twice the search. Of 63 main-group ones, 59 kept their ionisation energies and adiabatic affinity within 0.05 eV (about 0.5% of an ionisation energy), and in 1 a value changed by over 0.2 eV or only one search found the ion. Of 57 with a transition metal, 54 kept their ionisation energies and adiabatic affinity within 0.05 eV (about 0.5% of an ionisation energy), and in none a value changed by over 0.2 eV or only one search found the ion.", "check_in_a_second_code": "Psi4 1.11 repeated ωB97M-V's single points for 56 small molecules drawn at random, from its own first guess and with no search for the electronic state. Of 99 adiabatic ionisation energies and affinities, 88 agree within 0.02 eV (about 0.2% of an ionisation energy, or 1% of an affinity), and 9 differ by over 0.1 eV. In 8 of those Psi4's total energies are the higher, as they would be if it stopped in a higher state. The median difference is 0.3 meV. ", "doubts": ["Some of these results are doubtful; see the notes after them."], "ionisation": {"vertical_ionisation_energy": {"eV": {"ωB97M-V": 9.29, "PBE0-D3(BJ)": 9.08, "r²SCAN-D4": 8.95, "B2GP-PLYP-D3(BJ)": 9.04, "CCSD(T)": 9.19}, "agreement": "They agree on its sign, and span 0.34 eV (4% of ωB97M-V's).", "of_which_eV": {"spin–orbit": -0.12}}, "adiabatic_ionisation_energy": {"eV": {"ωB97M-V": 9.07, "PBE0-D3(BJ)": 8.98, "r²SCAN-D4": 8.95, "B2GP-PLYP-D3(BJ)": 8.99, "CCSD(T)": 9.08}, "agreement": "They agree on its sign, and span 0.13 eV (1% of ωB97M-V's).", "of_which_eV": {"zero-point": 0.0, "spin–orbit": -0.11}}, "the_ion's_relaxation_from_the_neutral's_structure_in_ωB97M-V_eV": -0.22, "the_orbital_that_is_emptied_in_ωB97M-V": {"percent_on": {"Br 4p": 63, "Ru 4d": 33}, "rms_radius_Å": 2.3, "without_that_electron_it_is_a": "doublet"}}, "attachment": {"vertical_electron_affinity": {"eV": {"ωB97M-V": 2.19, "PBE0-D3(BJ)": 2.18, "r²SCAN-D4": 2.12, "B2GP-PLYP-D3(BJ)": 2.24, "CCSD(T)": 2.19}, "agreement": "They agree on its sign, and span 0.12 eV (5% of ωB97M-V's).", "of_which_eV": {"spin–orbit": 0.07}}, "adiabatic_electron_affinity": {"eV": {"ωB97M-V": 3.25, "PBE0-D3(BJ)": 3.17, "r²SCAN-D4": 3.12, "B2GP-PLYP-D3(BJ)": 3.25, "CCSD(T)": 3.25}, "agreement": "They agree on its sign, and span 0.13 eV (4% of ωB97M-V's).", "of_which_eV": {"zero-point": 0.02, "spin–orbit": 0.0}}, "anion's_vertical_detachment_energy": {"eV": {"ωB97M-V": 4.49, "PBE0-D3(BJ)": 4.32, "r²SCAN-D4": 4.22, "B2GP-PLYP-D3(BJ)": 4.73, "CCSD(T)": 4.56}, "agreement": "They agree on its sign, and span 0.51 eV (11% of ωB97M-V's).", "of_which_eV": {"spin–orbit": -0.05}}, "the_ion's_relaxation_from_the_neutral's_structure_in_ωB97M-V_eV": -1.11, "the_extra_electron's_orbital_in_the_relaxed_anion_in_ωB97M-V": {"percent_on": {"Ru 4d": 48, "Br 4p": 43, "O 2p": 5}, "rms_radius_Å": 2.0, "without_that_electron_it_is_a": "triplet"}}, "breaking": {"a_threshold_is": "The least energy that an electron has to bring, for two parts at rest in their lowest forms. An ion can appear later than that, since no barrier or rate of breaking is calculated, and attachment happens only at the molecule's resonances, which aren't calculated either. A negative threshold means that the step gives out energy. To break a bond into neutrals or an ion pair, an electron usually has to excite the molecule first, which can take several eV more than the energy given. Only the breaks that are listed were calculated, and another, such as one within a ligand or the loss of H2 or HX, may need less.", "breaks": [{"parts": [{"species": "RuBr(CO)2", "name": "bromodicarbonylruthenium", "spins": {"RuBr(CO)2": "doublet", "RuBr(CO)2⁺": "singlet", "RuBr(CO)2⁻": "singlet"}, "in_ωB97M-V_eV": {"adiabatic ionisation energy": 8.58, "adiabatic electron affinity": 2.56}}, {"species": "Br", "name": "bromine atom", "spins": {"Br": "doublet", "Br⁺": "triplet", "Br⁻": "singlet"}, "in_ωB97M-V_eV": {"adiabatic ionisation energy": 11.71, "adiabatic electron affinity": 3.23}}], "thresholds": [{"bond dissociation energy at 0 K": "RuBr2(CO)2 → RuBr(CO)2 + Br", "eV": {"ωB97M-V": 2.32, "PBE0-D3(BJ)": 2.47, "r²SCAN-D4": 2.61, "B2GP-PLYP-D3(BJ)": 2.5, "CCSD(T)": 2.45}, "agreement": "They agree on its sign, and span 0.29 eV (13% of ωB97M-V's).", "of_which_eV": {"zero-point": -0.04, "spin–orbit": -0.15}}, {"dissociative ionisation": "e⁻ + RuBr2(CO)2 → RuBr(CO)2⁺ + Br + 2 e⁻", "eV": {"ωB97M-V": 10.9, "PBE0-D3(BJ)": 11.17, "r²SCAN-D4": 11.34, "B2GP-PLYP-D3(BJ)": 11.21, "CCSD(T)": 11.1}, "agreement": "They agree on its sign, and span 0.44 eV (4% of ωB97M-V's).", "of_which_eV": {"zero-point": -0.03, "spin–orbit": -0.15}, "dissociation_energy_of_RuBr2(CO)2⁺_into_these_in_ωB97M-V_eV": 1.82}, {"dissociative ionisation": "e⁻ + RuBr2(CO)2 → RuBr(CO)2 + Br⁺ + 2 e⁻", "eV": {"ωB97M-V": 14.03, "PBE0-D3(BJ)": 14.22, "r²SCAN-D4": 14.42, "B2GP-PLYP-D3(BJ)": 14.17, "CCSD(T)": 14.12}, "agreement": "They agree on its sign, and span 0.39 eV (3% of ωB97M-V's).", "of_which_eV": {"zero-point": -0.04, "spin–orbit": -0.21}, "dissociation_energy_of_RuBr2(CO)2⁺_into_these_in_ωB97M-V_eV": 4.95}, {"dissociative attachment": "e⁻ + RuBr2(CO)2 → RuBr(CO)2⁻ + Br", "eV": {"ωB97M-V": -0.24, "PBE0-D3(BJ)": -0.17, "r²SCAN-D4": -0.12, "B2GP-PLYP-D3(BJ)": -0.66, "CCSD(T)": -0.51}, "agreement": "They agree on its sign, and span 0.54 eV (225% of ωB97M-V's).", "of_which_eV": {"zero-point": -0.05, "spin–orbit": -0.14}, "dissociation_energy_of_RuBr2(CO)2⁻_into_these_in_ωB97M-V_eV": 3.01}, {"dissociative attachment": "e⁻ + RuBr2(CO)2 → RuBr(CO)2 + Br⁻", "eV": {"ωB97M-V": -0.91, "PBE0-D3(BJ)": -0.8, "r²SCAN-D4": -0.72, "B2GP-PLYP-D3(BJ)": -0.73, "CCSD(T)": -0.81}, "agreement": "They agree on its sign, and span 0.19 eV (21% of ωB97M-V's).", "of_which_eV": {"zero-point": -0.04, "spin–orbit": 0.0}, "dissociation_energy_of_RuBr2(CO)2⁻_into_these_in_ωB97M-V_eV": 2.34}, {"ion pair": "e⁻ + RuBr2(CO)2 → RuBr(CO)2⁺ + Br⁻ + e⁻", "eV": {"ωB97M-V": 7.67, "PBE0-D3(BJ)": 7.91, "r²SCAN-D4": 8.01, "B2GP-PLYP-D3(BJ)": 7.97, "CCSD(T)": 7.84}, "agreement": "They agree on its sign, and span 0.34 eV (4% of ωB97M-V's).", "of_which_eV": {"zero-point": -0.03, "spin–orbit": 0.0}}]}, {"parts": [{"species": "RuBr2(CO)", "name": "dibromo(carbonyl)ruthenium", "spins": {"RuBr2(CO)": "triplet", "RuBr2(CO)⁺": "quartet", "RuBr2(CO)⁻": "doublet"}, "in_ωB97M-V_eV": {"adiabatic ionisation energy": 9.07, "adiabatic electron affinity": 3.23}}, {"species": "CO", "name": "carbon monoxide", "spins": {"CO": "singlet", "CO⁺": "doublet"}, "in_ωB97M-V_eV": {"adiabatic ionisation energy": 14.21}, "notes": ["No form of CO⁻ was found that holds its electron and lies less than 1 eV above CO, in ωB97X-D3(BJ) and without zero-point energy."]}], "thresholds": [{"bond dissociation energy at 0 K": "RuBr2(CO)2 → RuBr2(CO) + CO", "eV": {"ωB97M-V": 1.47, "PBE0-D3(BJ)": 1.77, "r²SCAN-D4": 1.97, "B2GP-PLYP-D3(BJ)": 1.95, "CCSD(T)": 1.69}, "agreement": "They agree on its sign, and span 0.50 eV (34% of ωB97M-V's).", "of_which_eV": {"zero-point": -0.11, "spin–orbit": -0.02}}, {"dissociative ionisation": "e⁻ + RuBr2(CO)2 → RuBr2(CO)⁺ + CO + 2 e⁻", "eV": {"ωB97M-V": 10.54, "PBE0-D3(BJ)": 10.68, "r²SCAN-D4": 10.76, "B2GP-PLYP-D3(BJ)": 10.84, "CCSD(T)": 10.68}, "agreement": "They agree on its sign, and span 0.30 eV (3% of ωB97M-V's).", "of_which_eV": {"zero-point": -0.11, "spin–orbit": -0.04}, "dissociation_energy_of_RuBr2(CO)2⁺_into_these_in_ωB97M-V_eV": 1.47}, {"dissociative ionisation": "e⁻ + RuBr2(CO)2 → RuBr2(CO) + CO⁺ + 2 e⁻", "eV": {"ωB97M-V": 15.69, "PBE0-D3(BJ)": 15.75, "r²SCAN-D4": 15.8, "B2GP-PLYP-D3(BJ)": 15.98, "CCSD(T)": 15.69}, "agreement": "They agree on its sign, and span 0.29 eV (2% of ωB97M-V's).", "of_which_eV": {"zero-point": -0.11, "spin–orbit": -0.02}, "dissociation_energy_of_RuBr2(CO)2⁺_into_these_in_ωB97M-V_eV": 6.61}, {"dissociative attachment": "e⁻ + RuBr2(CO)2 → RuBr2(CO)⁻ + CO", "eV": {"ωB97M-V": -1.75, "PBE0-D3(BJ)": -1.34, "r²SCAN-D4": -1.18, "B2GP-PLYP-D3(BJ)": -1.46, "CCSD(T)": -1.67}, "agreement": "They agree on its sign, and span 0.57 eV (33% of ωB97M-V's).", "of_which_eV": {"zero-point": -0.12, "spin–orbit": -0.01}, "dissociation_energy_of_RuBr2(CO)2⁻_into_these_in_ωB97M-V_eV": 1.5}, {"ion pair": "e⁻ + RuBr2(CO)2 → RuBr2(CO)⁻ + CO⁺ + e⁻", "eV": {"ωB97M-V": 12.46, "PBE0-D3(BJ)": 12.63, "r²SCAN-D4": 12.66, "B2GP-PLYP-D3(BJ)": 12.57, "CCSD(T)": 12.33}, "agreement": "They agree on its sign, and span 0.33 eV (3% of ωB97M-V's).", "of_which_eV": {"zero-point": -0.11, "spin–orbit": -0.01}}]}], "notes": ["In ωB97M-V the lowest dissociative ionisation here is e⁻ + RuBr2(CO)2 → RuBr2(CO)⁺ + CO + 2 e⁻, at 10.54 eV. It's the lowest in the other methods too.", "In ωB97M-V the lowest dissociative attachment here is e⁻ + RuBr2(CO)2 → RuBr2(CO)⁻ + CO, at -1.75 eV. It's the lowest in the other methods too."]}, "structures": [{"species": "RuBr2(CO)2", "spin": "singlet", "spins_relaxed": ["singlet", "triplet", "quintet"], "starts_relaxed": {"by the learned potential": 30, "by DFT": 17}, "in_ωB97X-D3(BJ)": {"parts": [{"part": "Ru", "count": 1, "Hirshfeld_charge_e": 0.42}, {"part": "Br", "count": 2, "distances_Å": {"Ru–Br": 2.404}, "Hirshfeld_charge_e": -0.25}, {"part": "CO", "count": 2, "distances_Å": {"Ru–C": 1.813}, "Hirshfeld_charge_e": 0.04}], "angles_degrees": {"Br–Ru–Br": [155], "Br–Ru–C": [99], "C–Ru–C": [88]}, "zero_point_energy_eV": 0.523, "harmonic_wavenumbers_cm⁻¹": "53 61 70 85 118 237 313 439 454 483 542 554 684 2148 2204", "atoms_Å": "Ru 0.000 0.000 0.000; Br 0.128 0.307 2.381; Br -0.991 -0.804 -2.037; C 0.411 1.686 -0.524; O 0.676 2.740 -0.851; C 1.724 -0.457 -0.326; O 2.804 -0.736 -0.532"}}, {"species": "RuBr2(CO)2⁺", "spin": "doublet", "⟨S²⟩_in_ωB97M-V": 0.78, "spins_relaxed": ["doublet", "quartet"], "electronic_energies_of_other_low_spins_over_this_one_eV": {"quartet": {"ωB97M-V": 0.09, "PBE0-D3(BJ)": 0.2, "r²SCAN-D4": 0.32, "B2GP-PLYP-D3(BJ)": 0.38}}, "starts_relaxed": {"by the learned potential": 28, "by DFT": 16}, "in_ωB97X-D3(BJ)": {"parts": [{"part": "Ru", "count": 1, "Hirshfeld_charge_e": 0.54, "Hirshfeld_spin": 0.38}, {"part": "Br", "count": 2, "distances_Å": {"Ru–Br": 2.334}, "Hirshfeld_charge_e": 0.05, "Hirshfeld_spin": 0.32}, {"part": "CO", "count": 2, "distances_Å": {"Ru–C": 1.868}, "Hirshfeld_charge_e": 0.18, "Hirshfeld_spin": -0.01}], "angles_degrees": {"Br–Ru–Br": [162], "Br–Ru–C": [96], "C–Ru–C": [87]}, "zero_point_energy_eV": 0.52, "harmonic_wavenumbers_cm⁻¹": "54 65 80 82 118 262 358 406 418 434 466 503 622 2230 2288", "atoms_Å": "Ru 0.000 0.000 0.000; Br 1.627 0.032 1.672; Br -1.571 0.685 -1.584; C -1.025 -1.380 0.730; O -1.632 -2.221 1.158; C 0.814 -1.304 -1.060; O 1.292 -2.099 -1.690"}}, {"species": "RuBr2(CO)2⁻", "spin": "doublet", "⟨S²⟩_in_ωB97M-V": 0.76, "spins_relaxed": ["doublet", "quartet"], "starts_relaxed": {"by the learned potential": 24, "by DFT": 10}, "in_ωB97X-D3(BJ)": {"parts": [{"part": "Ru", "count": 1, "Hirshfeld_charge_e": 0.23, "Hirshfeld_spin": 0.99}, {"part": "Br", "count": 2, "distances_Å": {"Ru–Br": 2.532}, "Hirshfeld_charge_e": -0.45, "Hirshfeld_spin": 0.0}, {"part": "CO", "count": 2, "distances_Å": {"Ru–C": 1.848}, "Hirshfeld_charge_e": -0.17, "Hirshfeld_spin": 0.0}], "angles_degrees": {"Br–Ru–Br": [93], "Br–Ru–C": [88, 180], "C–Ru–C": [92]}, "zero_point_energy_eV": 0.504, "harmonic_wavenumbers_cm⁻¹": "32 84 85 86 98 211 236 450 489 503 521 526 663 2029 2110", "atoms_Å": "Ru 0.000 0.000 0.000; Br -0.346 -2.095 1.379; Br -2.491 0.379 -0.255; C 0.259 1.531 -1.003; O 0.435 2.482 -1.624; C 1.819 -0.271 0.189; O 2.952 -0.424 0.300"}}], "notes_on_the_results": {"doubts": ["The quartet of RuBr2(CO)2⁺ lies too close to its doublet to be sure of its spin.", "The methods disagree on the spin of RuBr2(CO)⁺: the doublet is lower in B2GP-PLYP-D3(BJ), by up to 0.06 eV. The relaxed RuBr2(CO)⁺ is taken as the quartet in every method."]}, "run_times": ["search over shapes, conformers and spins, with the learned potential OrbMol-v2, 3 runs (5 to 7 atoms): 19 to 36 s each on 4 vCPUs (AMD EPYC, Intel Xeon).", "ωB97X-D3(BJ) relaxations of a neutral species, with its vibrations, and its single points in four functionals and with spin–orbit coupling, and its ions at that structure, its Hartree–Fock orbitals and its dipole in small fields, in PySCF, 3 runs (5 to 7 atoms): 2,076 to 3,821 s each on 8 vCPUs (AMD EPYC).", "CCSD(T) in a quadruple-zeta basis, in PySCF, 6 runs (7 atoms): 581 to 6,624 s each on 32 vCPUs (AMD EPYC).", "search over the ions' shapes, conformers and spins, with the learned potential OrbMol-v2, 3 runs (5 to 7 atoms): 30 to 33 s each on 4 vCPUs (AMD EPYC, Intel Xeon).", "ωB97X-D3(BJ) relaxations of a cation, with its vibrations, and its single points in four functionals and with spin–orbit coupling, in PySCF, 3 runs (5 to 7 atoms): 1,445 to 3,980 s each on 8 vCPUs (AMD EPYC).", "ωB97X-D3(BJ) relaxations of an anion, with its vibrations, and its single points in four functionals and with spin–orbit coupling, in PySCF, 3 runs (5 to 7 atoms): 1,552 to 3,084 s each on 8 vCPUs (AMD EPYC).", "CCSD(T) in a quadruple-zeta basis, in PySCF, 12 runs (5 to 6 atoms): 275 to 2,106 s each on 16 vCPUs (AMD EPYC, Intel Xeon).", "ωB97X-D3(BJ) relaxations of a neutral species, with its vibrations, and its single points in four functionals and with spin–orbit coupling, and its ions at that structure, its Hartree–Fock orbitals and its dipole in small fields, in PySCF, 2 runs (1 to 2 atoms): 18 to 21 s each on 4 vCPUs (AMD EPYC).", "CCSD(T) in a quadruple-zeta basis, in PySCF, 5 runs (1 to 2 atoms): 7 to 16 s each on 4 vCPUs (AMD EPYC).", "ωB97X-D3(BJ) relaxations of a cation, with its vibrations, and its single points in four functionals and with spin–orbit coupling, in PySCF, 2 runs (1 to 2 atoms): 17 to 26 s each on 4 vCPUs (AMD EPYC).", "ωB97X-D3(BJ) relaxations of an anion, with its vibrations, and its single points in four functionals and with spin–orbit coupling, in PySCF (1 atoms): 22 s on 4 vCPUs (AMD EPYC).", "ωB97X-D3(BJ) relaxations of an anion, in PySCF (2 atoms): 14 s on 4 vCPUs (AMD EPYC).", "a repeat of a neutral's Hartree–Fock orbitals, in PySCF (7 atoms): 14 s on 16 vCPUs (AMD EPYC)."]}